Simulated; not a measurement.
{"formula": "SrCu2GaAl", "space_group": "Imm2", "property": "plasma frequency and Fermi velocity", "method": {"name": "r²SCAN", "program": "The DFT code and BoltzTraP2 26.3.1", "known_error": "In our tests on 28 metals, its plasma frequencies missed the measured ones by 13% in the median and were mostly too high, most of all in the magnets Fe and FeSn, at 1.7 and 2.6 times the measured."}, "notes": ["BoltzTraP2 interpolated the bands from 320 irreducible k-points. The sums over the Fermi surface are at 300 K, without spin–orbit coupling. The plasma frequency is Drude's, unscreened. All electrons are taken to have one mean free path λ, which isn't calculated. Correlations that make electrons heavier are left out."], "structure": {"cell": {"a": 4.284, "b": 4.322, "c": 10.309}, "sites": [["Sr", "2a", 0, 0, 0], ["Cu", "2a", 0, 0, 0.3751], ["Cu", "2b", 0, 0.5, 0.2465], ["Ga", "2a", 0, 0, 0.6201], ["Al", "2b", 0, 0.5, 0.7554]], "relaxed_in": "r²SCAN", "starting_structure": "a calculated one from the Alexandria database"}, "values": {"plasma_frequency_eV": 5.13, "rms_fermi_velocity_1e5_m_per_s": 6.89, "resistivity_times_mean_free_path_1e-16_ohm_m2": 14.6, "lowest_plasma_frequency_eV": 4.77, "highest_plasma_frequency_eV": 5.52, "resistivity_times_mean_free_path_along_best_axis_1e-16_ohm_m2": 12.3, "resistivity_times_mean_free_path_along_worst_axis_1e-16_ohm_m2": 16.5}, "ground_state": {"method": "r²SCAN", "program": "dft", "energy_above_hull_meV_per_atom": 123, "magnetic_order": "none"}, "notes_on_the_results": {"notes": ["The plasma frequency is 5.52 eV along a, 5.06 along c and 4.77 along b, with a root mean square of 5.13. On their own k-mesh, these sums have 0.40 states per eV and atom at the Fermi level.", "The resistivity times λ is 12.3 × 10⁻¹⁶ Ω m² along a, 15.7 along b and 16.5 along c, with a harmonic mean of 14.6."]}, "run_times": {"this_property": ["r²SCAN single point with band energies, 3 runs (5 atoms, 480 k-points): from 19 s (bands at 152 k-points) to 33 s (bands at 320 k-points) on 4 vCPUs (Intel Xeon), summing to 77 s.", "BoltzTraP2, band interpolation and Boltzmann transport, 2 runs (5 atoms, 4 bands): 10 s (320 irreducible k-points) and 14 s (152 irreducible k-points) on 4 vCPUs (AMD EPYC).", "Together these used 6.7 vCPU-minutes."]}}